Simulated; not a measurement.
{"step": "Mo(NH2)(HF)F5* → Mo(NH2)F5* + HF*", "face": "β-Mo₂N(001)", "about": "Part of a network of reactions for the thermal atomic layer deposition of Mo2N on itself. The slab was cut from the crystal at rev-vdW-DF2's lattice (a = 4.244, c = 7.987 Å), and is 10.3 Å thick, with its lowest 67% of atoms held and Mo and N outermost. In rev-vdW-DF2 it had the lowest surface energy of 12 endings with the film's own formula, of 8 low-index faces that aren't polar, each in its smallest cell. In rev-vdW-DF2's tests of this slab with Cl, CO and an adatom, a finer k-mesh than the energies' moved an energy of adsorption by up to 0.03 eV (1.3%), a wider cell (where the site was the same) by 0.01 eV (0.4%), and more held layers by 0.01 eV (0.6%), where the percentages are of those energies' mean size. In rev-vdW-DF2 3.5% of the bulk crystal's phonon modes are imaginary, down to 125i cm⁻¹, so it may distort, though this slab didn't. By that functional's static energies this ending would take up more N wherever the film is stable, so a lone fragment here binds to a face that would probably be partly covered. Vibrations are taken on a rigid slab, so by the reduced mass the stretch of a bond to one of its N, other than H's, can be a quarter or more too low. The film is taken to be this form of the crystal, though it may grow in another, or be amorphous.", "method": "Plane-wave PAW DFT in our DFT code. rev-vdW-DF2 made the structures and vibrations, from starts that learned potentials proposed, and r²SCAN+rVV10, optB88-vdW and RPBE are single points on those structures. optB88-vdW is close kin to rev-vdW-DF2, so their agreement shows little, and RPBE has no dispersion, so it binds large fragments too weakly. A star marks what is adsorbed. Each fragment is alone in its cell on a clean face, where a film that grows is crowded and rough. Energies are electronic, with no zero-point energy unless they say so. The slab is Mo72N36, with its lowest 72 atoms held, in a cell of 1.08 nm² by 27.5 Å, with a dipole correction. Its k-mesh is 2×2 shifted for structures and 3×3 shifted for energies, which are extrapolated from a Gaussian smearing of 0.2 eV. Each energy had a search for lower electronic states. rev-vdW-DF2's also tested for a magnet, and the other methods have spin only where it found one. Wavenumbers are with the slab held still, so by the reduced mass the stretch of a bond to one of its atoms is too low, by up to about half where that atom is much the lighter. Reactants and products are each at their lowest found, and apart, from runs that aren't among those timed here. Atoms count as bonded within 1.22 times the sum of their covalent radii plus 0.1 Å, and hollows of different stacking aren't told apart.", "search": "The learned potential PET-MAD began 18 scans and 40 guesses with the bonds half made, and refined the lowest, which it also tried at 24 other places. Another learned potential climbed from 32 copies of the lowest tops. DFT tried 2 of the lowest paths, and a lower one may exist. Moves between sites and conformers are taken to be faster than the step. One calculator jumped between all these structures, which is the likely cause of any warning on its trajectory's energy.", "known_errors": ["Against 15 barriers of small molecules on Ru, Rh, Ir and NiAl, derived from measurements (three are those of functionals that match molecular beams, one of them RPBE), the mean absolute error was 0.41 eV (46% of the mean size) in rev-vdW-DF2, 0.50 (55%) in r²SCAN+rVV10, 0.35 (39%) in optB88-vdW and 0.16 (18%) in RPBE. On average rev-vdW-DF2 put the 7 from the gas 0.56 eV (77%) too low, the 5 splittings on the surface 0.29 eV (31%) too low and the 3 recombinations 0.28 eV (22%) too high. In rev-vdW-DF2, 29 differences between them of over 0.2 eV (0.87 on average) were 58% off, and 86% had the right sign. So rev-vdW-DF2 missed our pass mark (0.2 eV and 25%, with differences under 50% off and 85% right in sign). RPBE met it. Trends between faces are barely tested. No measured case had a halogen, a precursor or a large ligand, or was on Mo or a silicide.", "In all 26 whole reactions that were checked against tabulated enthalpies (of metal halides, carbonyls and RuO₄), all four methods put the way from the gaseous precursor to the film too far uphill, by a mean 1.6 to 1.9 eV a molecule (47% to 57% of the mean size). Their spread doesn't show this error, and how it's shared among the steps is unknown.", "A random 162 steps were searched again on PET-MAD alone, about three times as hard and from another seed. In rev-vdW-DF2 its top was over 0.1 eV lower (about 14% of a typical barrier) in 24, and that much higher in 11. Only 10 of the lower ones were converged saddles that lead to the products, and those were at most 0.5 eV lower.", "As a test of the program alone, VASP made r²SCAN+rVV10 single points on the same structures for 1099 steps of smaller fragments without spin. Its barriers differed from our DFT code's by a mean 0.004 eV (0.6% of their mean size), and by at most 0.03."], "outcome": "The top is a saddle that was converged on DFT's forces, with a negative curvature along its mode. DFT relaxations from its two sides gave the structures before and after it. Those could stop at 0.05 eV/Å, so either may be a shelf and no true minimum.", "top_above_the_reactants_eV": {"rev-vdW-DF2": 0.1, "r²SCAN+rVV10": 0.31, "optB88-vdW": 0.14, "RPBE": 0.11, "range": "0.21 eV, 127% of their mean size (0.21 eV without RPBE)"}, "reaction_energy_eV": {"rev-vdW-DF2": -0.21, "r²SCAN+rVV10": -0.03, "optB88-vdW": -0.13, "RPBE": -0.01, "range": "0.20 eV, of values near zero (0.18 eV without RPBE)", "signs": "too near zero to tell"}, "rates": {"about": "By transition-state theory, at kT/h over the highest in free energy of the top and the two sides, with no tunnelling, diffusion or count of equivalent paths. Where two fragments meet, a constant is per site, and is to be multiplied by both coverages. The adsorbate's atoms vibrate harmonically on a rigid slab, with imaginary modes and those under 50 cm⁻¹ raised to that, which understates the entropy of what is loosely bound.", "°C": [200, 300, 400], "forward": {"rev-vdW-DF2_zero_point_change_to_the_top_eV": -0.01, "rev-vdW-DF2_prefactor_over_the_top_at_300_°C_per_s": "7.3e+12", "log10_rate_constant_per_s": {"rev-vdW-DF2": [11.9, 12.1, 12.3], "r²SCAN+rVV10": [9.6, 10.2, 10.6], "optB88-vdW": [11.5, 11.8, 11.9], "RPBE": [11.8, 12.0, 12.2], "range": [2.3, 1.9, 1.7], "range_without_RPBE": [2.3, 1.9, 1.7]}}, "backward": {"rev-vdW-DF2_zero_point_change_to_the_top_eV": 0.05, "rev-vdW-DF2_prefactor_over_the_top_at_300_°C_per_s": "3.4e+12", "log10_rate_constant_per_s": {"rev-vdW-DF2": [8.7, 9.4, 9.9], "r²SCAN+rVV10": [8.3, 9.0, 9.6], "optB88-vdW": [9.1, 9.7, 10.1], "RPBE": [10.7, 11.0, 11.2], "range": [2.4, 2.0, 1.6], "range_without_RPBE": [0.8, 0.7, 0.5]}}}, "in_rev-vdW-DF2": {"apart": {"Mo(NH2)(HF)F5*": "F to 1 Mo (×3); N to 1 Mo", "Mo(NH2)F5*": "Mo to 2 Mo; F to 1 Mo (×3); N to 1 Mo", "HF*": "F to 1 Mo"}, "along_the_path": {"before": {"eV_against_the_top_on_the_structures_mesh": -0.03, "parting_Mo1–F2_Å": 2.47, "bonded": "Mo to 2 Mo; F to 1 Mo (×3); N to 1 Mo"}, "top": {"eV_against_the_top_on_the_structures_mesh": 0.0, "parting_Mo1–F2_Å": 2.92, "bonded": "Mo to 2 Mo; F to 1 Mo (×3); N to 1 Mo"}, "after": {"eV_against_the_top_on_the_structures_mesh": -0.12, "parting_Mo1–F2_Å": 3.92, "bonded": "Mo to 4 Mo; F to 1 Mo (×3); N to 1 Mo"}}, "at_the_top": {"bonds_to_the_slab_Å": {"Mo1–Mo(s)": [3.36, 3.36], "F4–Mo(s)": [2.13], "F5–Mo(s)": [2.04], "F6–Mo(s)": [2.03], "N9–Mo(s)": [2.18]}, "own_bonds_Å": {"Mo1–F4": 2.08, "Mo1–F5": 2.08, "Mo1–F6": 2.13, "Mo1–F7": 1.95, "Mo1–F8": 1.88, "Mo1–N9": 2.08}, "bader_charge_e": -1.42, "bader_charges_e": {"Mo1": 2.23, "F2": -0.73, "F4": -0.69, "F5": -0.68, "F6": -0.69, "F7": -0.63, "F8": -0.57, "N9": -1.13}, "work_function_eV": {"clean": 4.15, "with_it": 5.34}, "d_band_centre_of_the_bonded_atoms_when_clean_eV": -0.3, "moment_of_the_cell_μB": 1.38, "largest_move_of_a_slab_atom_Å": 0.11, "wavenumbers_cm-1": "52i 40 47 64 69 81 108 151 178 205 230 246 254 282 297 318 322 376 429 458 475 500 524 550 587 625 711 834 859 1487 3306 3390 3554", "structure_Å": "Mo1 0.00 0.00 2.49; F2 2.18 0.17 4.43; H3 1.62 -0.59 4.54; F4 1.32 1.45 1.81; F5 1.56 -1.19 1.81; F6 -1.31 1.53 1.80; F7 0.29 -1.40 3.81; F8 -0.85 0.75 3.99; N9 -1.57 -1.24 1.93; H10 -1.45 -2.14 2.40; H11 -2.46 -0.84 2.25; Mo(s) -1.47 -1.29 -0.24; Mo(s) 1.51 -1.28 -0.23; Mo(s) 1.52 1.68 -0.30; Mo(s) -1.45 1.68 -0.23"}}, "doubts": ["Some of these results are doubtful; see the notes after them."], "notes_on_the_results": {"doubts": ["Mo(NH2)(HF)F5* has a moment in r²SCAN+rVV10 that differs from rev-vdW-DF2's by over 2 μB, so that energy may include the slab's own magnetism.", "Mo(NH2)F5* has a moment in r²SCAN+rVV10 that differs from rev-vdW-DF2's by over 2 μB, so that energy may include the slab's own magnetism.", "The top has a moment in r²SCAN+rVV10 that differs from rev-vdW-DF2's by over 2 μB, so that energy may include the slab's own magnetism."]}, "run_times": ["a search for a fragment's poses with the learned potential PET-MAD (119 atoms): 1,839 s on 16 vCPUs (Intel Xeon).", "a search for a step's saddles with the learned potential PET-MAD (119 atoms): 3,358 s on 16 vCPUs (Intel Xeon).", "rev-vdW-DF2 search for a saddle and its ends in our DFT code, with the learned potential PET-MAD choosing the steps, 3 runs (119 atoms): 644 to 4,052 s each on 16 vCPUs (AMD EPYC, Intel Xeon).", "rev-vdW-DF2 relaxation of a slab in our DFT code (108 atoms): 56 s on 16 vCPUs (AMD EPYC).", "rev-vdW-DF2 single point on a slab in our DFT code, with a search for lower electronic states, 2 runs (108 atoms): 31 to 1,487 s each on 16 vCPUs (AMD EPYC, Intel Xeon).", "r²SCAN+rVV10 single point on a slab in our DFT code, with a search for lower electronic states (108 atoms): 227 s on 16 vCPUs (AMD EPYC).", "optB88-vdW single point on a slab in our DFT code, with a search for lower electronic states (108 atoms): 95 s on 16 vCPUs (Intel Xeon).", "RPBE single point on a slab in our DFT code, with a search for lower electronic states (108 atoms): 122 s on 16 vCPUs (Intel Xeon).", "searches for saddles and their ends with a learned potential, and not DFT (119 atoms): 19 s on one shared H100.", "rev-vdW-DF2 relaxation of a held top in our DFT code, with the learned potential PET-MAD choosing the steps (119 atoms): 270 s on 16 vCPUs (AMD EPYC).", "rev-vdW-DF2 single point on a slab in our DFT code, with a search for lower electronic states (119 atoms): 382 s on 32 vCPUs (AMD EPYC).", "r²SCAN+rVV10 single point on a slab in our DFT code, with a search for lower electronic states (119 atoms): 677 s on 32 vCPUs (AMD EPYC).", "optB88-vdW single point on a slab in our DFT code, with a search for lower electronic states (119 atoms): 467 s on 32 vCPUs (AMD EPYC).", "RPBE single point on a slab in our DFT code, with a search for lower electronic states (119 atoms): 257 s on 32 vCPUs (AMD EPYC).", "rev-vdW-DF2 force constants of an adsorbate by finite differences in our DFT code, 2 runs (119 atoms): 1,146 to 3,517 s each on 16 vCPUs (AMD EPYC, Intel Xeon)."]}